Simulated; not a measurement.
{"series": "the step X• + H₂ → X–H + H (X is the site's own atom), at the dangling bonds in a stack of nitrided SiO₂ on 4H-SiC(11-20)", "what_changes": "the site", "about": "These values are gathered from the members' own records, and the series may have further members that aren't given here. A pair of members is compared in the methods that have both. The methods disagree on it if two put it in opposite orders, each by more than any stated margin, and it's otherwise too close to tell if one is within that margin. Signs are counted likewise. A percentage is null where the mean size is within the margin. Agreement between methods doesn't show that they're right.", "quantities": [{"quantity": "the barrier from the start, in eV", "methods_and_checks": ["Plane-wave PAW DFT, with waves that fade out about a cutoff of 510 eV and end at 561, the one k-point (¼, ¼, ¼) and 0.01 eV of Gaussian smearing. A learned potential proposed each route, and r²SCAN and HSE06 each relaxed its ends and its elastic band, unless a member's note says otherwise. The other hybrids are single points on HSE06's path, and the other functionals on r²SCAN's. Each member has its own lowest route, so the partner atoms can differ, as well as what the series changes. A route has a start and an end. Each is this route's own local minimum, with the reactants or the products side by side, and their lowest form can lie well under it. A site alone was relaxed once from the clean stack's structure, with no search for lower forms. Against 10 measured activation energies of H₂'s reaction with dangling bonds and of the H's loss, with zero-point terms, HSE06 was 0.35 eV off on average (16% of their size). That missed our marks, but beat predicting no change between like cases. The others' mean misses were: HISS 0.36 eV (17%), r²SCAN 0.39 eV (18%). At the Si and Ge of a channel, its barriers counted from H₂ in the gas were on average 0.33 eV too low (21%), and its energies to free an H atom 0.48 eV too high (18%). Some of the measured barriers count from H₂ dissolved in the oxide, which could move that first error by 0.1 eV (6%) either way. Those are all in Si, SiGe, SiC or SiO₂, and no other material's, passivant's or step's energy was checked."], "members": [{"member": "a dangling bond on C, backed by three Si, at H163, 0.7 Å into the 4H-SiC from interface 2, 4H-SiC(11-20) under nitrided SiO₂", "HSE06": 0.56, "HISS": 0.65, "LC-ωPBE": 0.67, "r²SCAN": 0.59, "r²SCAN+rVV10": 0.58, "RPBE": 0.63}, {"member": "a dangling bond on Si, backed by two C and one N, at H162, 0.6 Å into the 4H-SiC from interface 1, 4H-SiC(11-20) under nitrided SiO₂", "note": "In r²SCAN the program warned that the band's barrier is doubtful. In r²SCAN no point of the path is higher than its end, which stands for the top.", "HSE06": 0.57, "HISS": 0.55, "LC-ωPBE": 0.53, "r²SCAN": 0.55, "r²SCAN+rVV10": 0.54, "RPBE": 0.67}, {"member": "a dangling bond on Si, backed by two C and one N, at H164, 0.6 Å into the 4H-SiC from interface 2, 4H-SiC(11-20) under nitrided SiO₂", "note": "In HSE06 and r²SCAN the end reacted as it relaxed, so it was relaxed again with H252–H253 held apart, at about a learned potential's distance. It is no minimum, and energies that count from it depend on that distance. In HSE06 and r²SCAN the program warned that the band's barrier is doubtful. In HSE06 and r²SCAN no point of the path is higher than its end, which stands for the top.", "HSE06": 0.49, "HISS": 0.43, "LC-ωPBE": 0.4, "r²SCAN": 0.47, "r²SCAN+rVV10": 0.46, "RPBE": 0.62}], "agreement": {"margin": 0.05, "all methods": {"on_each_member's_sign": {"agree": 3, "disagree": 0}, "on_each_pair's_order": {"agree": 0, "disagree": 0, "too_close_to_tell": 3}}, "HISS against HSE06": {"on_each_member's_sign": {"agree": 3, "disagree": 0}, "on_each_pair's_order": {"agree": 2, "disagree": 0, "too_close_to_tell": 1}, "mean_difference": 0.00333, "mean_absolute_difference_as_percent_of_the_mean_size": 10.5, "mean_absolute_difference_in_changes_between_members_as_percent_of_their_mean_size": 187.5}, "LC-ωPBE against HSE06": {"on_each_member's_sign": {"agree": 3, "disagree": 0}, "on_each_pair's_order": {"agree": 2, "disagree": 0, "too_close_to_tell": 1}, "mean_difference": -0.00667, "mean_absolute_difference_as_percent_of_the_mean_size": 14.8, "mean_absolute_difference_in_changes_between_members_as_percent_of_their_mean_size": 250.0}, "r²SCAN against HSE06": {"on_each_member's_sign": {"agree": 3, "disagree": 0}, "on_each_pair's_order": {"agree": 2, "disagree": 0, "too_close_to_tell": 1}, "mean_difference": -0.00333, "mean_absolute_difference_as_percent_of_the_mean_size": 4.3, "mean_absolute_difference_in_changes_between_members_as_percent_of_their_mean_size": 62.5}, "r²SCAN+rVV10 against HSE06": {"on_each_member's_sign": {"agree": 3, "disagree": 0}, "on_each_pair's_order": {"agree": 2, "disagree": 0, "too_close_to_tell": 1}, "mean_difference": -0.0133, "mean_absolute_difference_as_percent_of_the_mean_size": 4.9, "mean_absolute_difference_in_changes_between_members_as_percent_of_their_mean_size": 62.5}, "RPBE against HSE06": {"on_each_member's_sign": {"agree": 3, "disagree": 0}, "on_each_pair's_order": {"agree": 0, "disagree": 0, "too_close_to_tell": 3}, "mean_difference": 0.1, "mean_absolute_difference_as_percent_of_the_mean_size": 18.5, "mean_absolute_difference_in_changes_between_members_as_percent_of_their_mean_size": 75.0}}}, {"quantity": "the reverse barrier, in eV", "methods_and_checks": ["Plane-wave PAW DFT, with waves that fade out about a cutoff of 510 eV and end at 561, the one k-point (¼, ¼, ¼) and 0.01 eV of Gaussian smearing. A learned potential proposed each route, and r²SCAN and HSE06 each relaxed its ends and its elastic band, unless a member's note says otherwise. The other hybrids are single points on HSE06's path, and the other functionals on r²SCAN's. Each member has its own lowest route, so the partner atoms can differ, as well as what the series changes. A route has a start and an end. Each is this route's own local minimum, with the reactants or the products side by side, and their lowest form can lie well under it. A site alone was relaxed once from the clean stack's structure, with no search for lower forms. Against 10 measured activation energies of H₂'s reaction with dangling bonds and of the H's loss, with zero-point terms, HSE06 was 0.35 eV off on average (16% of their size). That missed our marks, but beat predicting no change between like cases. The others' mean misses were: HISS 0.36 eV (17%), r²SCAN 0.39 eV (18%). At the Si and Ge of a channel, its barriers counted from H₂ in the gas were on average 0.33 eV too low (21%), and its energies to free an H atom 0.48 eV too high (18%). Some of the measured barriers count from H₂ dissolved in the oxide, which could move that first error by 0.1 eV (6%) either way. Those are all in Si, SiGe, SiC or SiO₂, and no other material's, passivant's or step's energy was checked."], "members": [{"member": "a dangling bond on C, backed by three Si, at H163, 0.7 Å into the 4H-SiC from interface 2, 4H-SiC(11-20) under nitrided SiO₂", "HSE06": 0.51, "HISS": 0.6, "LC-ωPBE": 0.7, "r²SCAN": 0.41, "r²SCAN+rVV10": 0.43, "RPBE": 0.39}, {"member": "a dangling bond on Si, backed by two C and one N, at H162, 0.6 Å into the 4H-SiC from interface 1, 4H-SiC(11-20) under nitrided SiO₂", "note": "In r²SCAN the program warned that the band's barrier is doubtful. In r²SCAN no point of the path is higher than its end, which stands for the top.", "HSE06": 0.03, "HISS": 0.07, "LC-ωPBE": 0.09, "r²SCAN": 0.0, "r²SCAN+rVV10": 0.0, "RPBE": 0.0}, {"member": "a dangling bond on Si, backed by two C and one N, at H164, 0.6 Å into the 4H-SiC from interface 2, 4H-SiC(11-20) under nitrided SiO₂", "note": "In HSE06 and r²SCAN the end reacted as it relaxed, so it was relaxed again with H252–H253 held apart, at about a learned potential's distance. It is no minimum, and energies that count from it depend on that distance. In HSE06 and r²SCAN the program warned that the band's barrier is doubtful. In HSE06 and r²SCAN no point of the path is higher than its end, which stands for the top.", "HSE06": 0.0, "HISS": 0.0, "LC-ωPBE": 0.0, "r²SCAN": 0.0, "r²SCAN+rVV10": 0.0, "RPBE": 0.0}], "agreement": {"margin": 0.05, "all methods": {"on_each_member's_sign": {"agree": 1, "disagree": 0, "too_close_to_tell": 2}, "on_each_pair's_order": {"agree": 2, "disagree": 0, "too_close_to_tell": 1}}, "HISS against HSE06": {"on_each_member's_sign": {"agree": 1, "disagree": 0, "too_close_to_tell": 2}, "on_each_pair's_order": {"agree": 2, "disagree": 0, "too_close_to_tell": 1}, "mean_difference": 0.0433, "mean_absolute_difference_as_percent_of_the_mean_size": 24.1, "mean_absolute_difference_in_changes_between_members_as_percent_of_their_mean_size": 17.6}, "LC-ωPBE against HSE06": {"on_each_member's_sign": {"agree": 1, "disagree": 0, "too_close_to_tell": 2}, "on_each_pair's_order": {"agree": 2, "disagree": 0, "too_close_to_tell": 1}, "mean_difference": 0.0833, "mean_absolute_difference_as_percent_of_the_mean_size": 46.3, "mean_absolute_difference_in_changes_between_members_as_percent_of_their_mean_size": 37.3}, "r²SCAN against HSE06": {"on_each_member's_sign": {"agree": 1, "disagree": 0, "too_close_to_tell": 2}, "on_each_pair's_order": {"agree": 2, "disagree": 0, "too_close_to_tell": 1}, "mean_difference": -0.0433, "mean_absolute_difference_as_percent_of_the_mean_size": 24.1, "mean_absolute_difference_in_changes_between_members_as_percent_of_their_mean_size": 19.6}, "r²SCAN+rVV10 against HSE06": {"on_each_member's_sign": {"agree": 1, "disagree": 0, "too_close_to_tell": 2}, "on_each_pair's_order": {"agree": 2, "disagree": 0, "too_close_to_tell": 1}, "mean_difference": -0.0367, "mean_absolute_difference_as_percent_of_the_mean_size": 20.4, "mean_absolute_difference_in_changes_between_members_as_percent_of_their_mean_size": 15.7}, "RPBE against HSE06": {"on_each_member's_sign": {"agree": 1, "disagree": 0, "too_close_to_tell": 2}, "on_each_pair's_order": {"agree": 2, "disagree": 0, "too_close_to_tell": 1}, "mean_difference": -0.05, "mean_absolute_difference_as_percent_of_the_mean_size": 27.8, "mean_absolute_difference_in_changes_between_members_as_percent_of_their_mean_size": 23.5}}}, {"quantity": "the reaction energy, in eV", "methods_and_checks": ["Plane-wave PAW DFT, with waves that fade out about a cutoff of 510 eV and end at 561, the one k-point (¼, ¼, ¼) and 0.01 eV of Gaussian smearing. A learned potential proposed each route, and r²SCAN and HSE06 each relaxed its ends and its elastic band, unless a member's note says otherwise. The other hybrids are single points on HSE06's path, and the other functionals on r²SCAN's. Each member has its own lowest route, so the partner atoms can differ, as well as what the series changes. A route has a start and an end. Each is this route's own local minimum, with the reactants or the products side by side, and their lowest form can lie well under it. A site alone was relaxed once from the clean stack's structure, with no search for lower forms. Against 10 measured activation energies of H₂'s reaction with dangling bonds and of the H's loss, with zero-point terms, HSE06 was 0.35 eV off on average (16% of their size). That missed our marks, but beat predicting no change between like cases. The others' mean misses were: HISS 0.36 eV (17%), r²SCAN 0.39 eV (18%). At the Si and Ge of a channel, its barriers counted from H₂ in the gas were on average 0.33 eV too low (21%), and its energies to free an H atom 0.48 eV too high (18%). Some of the measured barriers count from H₂ dissolved in the oxide, which could move that first error by 0.1 eV (6%) either way. Those are all in Si, SiGe, SiC or SiO₂, and no other material's, passivant's or step's energy was checked."], "members": [{"member": "a dangling bond on C, backed by three Si, at H163, 0.7 Å into the 4H-SiC from interface 2, 4H-SiC(11-20) under nitrided SiO₂", "HSE06": 0.05, "HISS": 0.05, "LC-ωPBE": -0.03, "r²SCAN": 0.17, "r²SCAN+rVV10": 0.15, "RPBE": 0.24}, {"member": "a dangling bond on Si, backed by two C and one N, at H162, 0.6 Å into the 4H-SiC from interface 1, 4H-SiC(11-20) under nitrided SiO₂", "note": "In r²SCAN the program warned that the band's barrier is doubtful. In r²SCAN no point of the path is higher than its end, which stands for the top.", "HSE06": 0.54, "HISS": 0.48, "LC-ωPBE": 0.44, "r²SCAN": 0.55, "r²SCAN+rVV10": 0.54, "RPBE": 0.67}, {"member": "a dangling bond on Si, backed by two C and one N, at H164, 0.6 Å into the 4H-SiC from interface 2, 4H-SiC(11-20) under nitrided SiO₂", "note": "In HSE06 and r²SCAN the end reacted as it relaxed, so it was relaxed again with H252–H253 held apart, at about a learned potential's distance. It is no minimum, and energies that count from it depend on that distance. In HSE06 and r²SCAN the program warned that the band's barrier is doubtful. In HSE06 and r²SCAN no point of the path is higher than its end, which stands for the top.", "HSE06": 0.49, "HISS": 0.43, "LC-ωPBE": 0.4, "r²SCAN": 0.47, "r²SCAN+rVV10": 0.46, "RPBE": 0.62}], "agreement": {"margin": 0.05, "all methods": {"on_each_member's_sign": {"agree": 2, "disagree": 0, "too_close_to_tell": 1}, "on_each_pair's_order": {"agree": 2, "disagree": 0, "too_close_to_tell": 1}}, "HISS against HSE06": {"on_each_member's_sign": {"agree": 2, "disagree": 0, "too_close_to_tell": 1}, "on_each_pair's_order": {"agree": 2, "disagree": 0, "too_close_to_tell": 1}, "mean_difference": -0.04, "mean_absolute_difference_as_percent_of_the_mean_size": 11.1, "mean_absolute_difference_in_changes_between_members_as_percent_of_their_mean_size": 12.2}, "LC-ωPBE against HSE06": {"on_each_member's_sign": {"agree": 2, "disagree": 0, "too_close_to_tell": 1}, "on_each_pair's_order": {"agree": 2, "disagree": 0, "too_close_to_tell": 1}, "mean_difference": -0.09, "mean_absolute_difference_as_percent_of_the_mean_size": 25.0, "mean_absolute_difference_in_changes_between_members_as_percent_of_their_mean_size": 4.1}, "r²SCAN against HSE06": {"on_each_member's_sign": {"agree": 2, "disagree": 0, "too_close_to_tell": 1}, "on_each_pair's_order": {"agree": 2, "disagree": 0, "too_close_to_tell": 1}, "mean_difference": 0.0367, "mean_absolute_difference_as_percent_of_the_mean_size": 13.9, "mean_absolute_difference_in_changes_between_members_as_percent_of_their_mean_size": 28.6}, "r²SCAN+rVV10 against HSE06": {"on_each_member's_sign": {"agree": 2, "disagree": 0, "too_close_to_tell": 1}, "on_each_pair's_order": {"agree": 2, "disagree": 0, "too_close_to_tell": 1}, "mean_difference": 0.0233, "mean_absolute_difference_as_percent_of_the_mean_size": 12.0, "mean_absolute_difference_in_changes_between_members_as_percent_of_their_mean_size": 26.5}, "RPBE against HSE06": {"on_each_member's_sign": {"agree": 2, "disagree": 0, "too_close_to_tell": 1}, "on_each_pair's_order": {"agree": 2, "disagree": 0, "too_close_to_tell": 1}, "mean_difference": 0.15, "mean_absolute_difference_as_percent_of_the_mean_size": 41.7, "mean_absolute_difference_in_changes_between_members_as_percent_of_their_mean_size": 12.2}}}, {"quantity": "the top's height over the separated reactants, with the site neutral, any molecule in the gas and any carrier at the band edge of 4H-SiC, in eV", "methods_and_checks": ["Plane-wave PAW DFT, with waves that fade out about a cutoff of 510 eV and end at 561, the one k-point (¼, ¼, ¼) and 0.01 eV of Gaussian smearing. A learned potential proposed each route, and r²SCAN and HSE06 each relaxed its ends and its elastic band, unless a member's note says otherwise. The other hybrids are single points on HSE06's path, and the other functionals on r²SCAN's. Each member has its own lowest route, so the partner atoms can differ, as well as what the series changes. A route has a start and an end. Each is this route's own local minimum, with the reactants or the products side by side, and their lowest form can lie well under it. A site alone was relaxed once from the clean stack's structure, with no search for lower forms. Against 10 measured activation energies of H₂'s reaction with dangling bonds and of the H's loss, with zero-point terms, HSE06 was 0.35 eV off on average (16% of their size). That missed our marks, but beat predicting no change between like cases. The others' mean misses were: HISS 0.36 eV (17%), r²SCAN 0.39 eV (18%). At the Si and Ge of a channel, its barriers counted from H₂ in the gas were on average 0.33 eV too low (21%), and its energies to free an H atom 0.48 eV too high (18%). Some of the measured barriers count from H₂ dissolved in the oxide, which could move that first error by 0.1 eV (6%) either way. Those are all in Si, SiGe, SiC or SiO₂, and no other material's, passivant's or step's energy was checked."], "members": [{"member": "a dangling bond on C, backed by three Si, at H163, 0.7 Å into the 4H-SiC from interface 2, 4H-SiC(11-20) under nitrided SiO₂", "HSE06": 0.62, "HISS": 0.68, "LC-ωPBE": 0.73, "r²SCAN": 0.58, "r²SCAN+rVV10": 0.46, "RPBE": 0.87}, {"member": "a dangling bond on Si, backed by two C and one N, at H162, 0.6 Å into the 4H-SiC from interface 1, 4H-SiC(11-20) under nitrided SiO₂", "note": "In r²SCAN the program warned that the band's barrier is doubtful. In r²SCAN no point of the path is higher than its end, which stands for the top.", "HSE06": 0.79, "HISS": 0.73, "LC-ωPBE": 0.77, "r²SCAN": 0.7, "r²SCAN+rVV10": 0.59, "RPBE": 1.15}, {"member": "a dangling bond on Si, backed by two C and one N, at H164, 0.6 Å into the 4H-SiC from interface 2, 4H-SiC(11-20) under nitrided SiO₂", "note": "In HSE06 and r²SCAN the end reacted as it relaxed, so it was relaxed again with H252–H253 held apart, at about a learned potential's distance. It is no minimum, and energies that count from it depend on that distance. In HSE06 and r²SCAN the program warned that the band's barrier is doubtful. In HSE06 and r²SCAN no point of the path is higher than its end, which stands for the top.", "HSE06": 0.93, "HISS": 0.84, "LC-ωPBE": 0.87, "r²SCAN": 0.85, "r²SCAN+rVV10": 0.74, "RPBE": 1.34}], "agreement": {"margin": 0.05, "all methods": {"on_each_member's_sign": {"agree": 3, "disagree": 0}, "on_each_pair's_order": {"agree": 2, "disagree": 0, "too_close_to_tell": 1}}, "HISS against HSE06": {"on_each_member's_sign": {"agree": 3, "disagree": 0}, "on_each_pair's_order": {"agree": 2, "disagree": 0, "too_close_to_tell": 1}, "mean_difference": -0.03, "mean_absolute_difference_as_percent_of_the_mean_size": 9.0, "mean_absolute_difference_in_changes_between_members_as_percent_of_their_mean_size": 48.4}, "LC-ωPBE against HSE06": {"on_each_member's_sign": {"agree": 3, "disagree": 0}, "on_each_pair's_order": {"agree": 2, "disagree": 0, "too_close_to_tell": 1}, "mean_difference": 0.01, "mean_absolute_difference_as_percent_of_the_mean_size": 8.1, "mean_absolute_difference_in_changes_between_members_as_percent_of_their_mean_size": 54.8}, "r²SCAN against HSE06": {"on_each_member's_sign": {"agree": 3, "disagree": 0}, "on_each_pair's_order": {"agree": 3, "disagree": 0}, "mean_difference": -0.07, "mean_absolute_difference_as_percent_of_the_mean_size": 9.0, "mean_absolute_difference_in_changes_between_members_as_percent_of_their_mean_size": 16.1}, "r²SCAN+rVV10 against HSE06": {"on_each_member's_sign": {"agree": 3, "disagree": 0}, "on_each_pair's_order": {"agree": 3, "disagree": 0}, "mean_difference": -0.183, "mean_absolute_difference_as_percent_of_the_mean_size": 23.5, "mean_absolute_difference_in_changes_between_members_as_percent_of_their_mean_size": 12.9}, "RPBE against HSE06": {"on_each_member's_sign": {"agree": 3, "disagree": 0}, "on_each_pair's_order": {"agree": 3, "disagree": 0}, "mean_difference": 0.34, "mean_absolute_difference_as_percent_of_the_mean_size": 43.6, "mean_absolute_difference_in_changes_between_members_as_percent_of_their_mean_size": 51.6}}}, {"quantity": "the reaction energy between the separated reactants and products, in eV", "methods_and_checks": ["Plane-wave PAW DFT, with waves that fade out about a cutoff of 510 eV and end at 561, the one k-point (¼, ¼, ¼) and 0.01 eV of Gaussian smearing. A learned potential proposed each route, and r²SCAN and HSE06 each relaxed its ends and its elastic band, unless a member's note says otherwise. The other hybrids are single points on HSE06's path, and the other functionals on r²SCAN's. Each member has its own lowest route, so the partner atoms can differ, as well as what the series changes. A route has a start and an end. Each is this route's own local minimum, with the reactants or the products side by side, and their lowest form can lie well under it. A site alone was relaxed once from the clean stack's structure, with no search for lower forms. Against 10 measured activation energies of H₂'s reaction with dangling bonds and of the H's loss, with zero-point terms, HSE06 was 0.35 eV off on average (16% of their size). That missed our marks, but beat predicting no change between like cases. The others' mean misses were: HISS 0.36 eV (17%), r²SCAN 0.39 eV (18%). At the Si and Ge of a channel, its barriers counted from H₂ in the gas were on average 0.33 eV too low (21%), and its energies to free an H atom 0.48 eV too high (18%). Some of the measured barriers count from H₂ dissolved in the oxide, which could move that first error by 0.1 eV (6%) either way. Those are all in Si, SiGe, SiC or SiO₂, and no other material's, passivant's or step's energy was checked."], "members": [{"member": "a dangling bond on C, backed by three Si, at H163, 0.7 Å into the 4H-SiC from interface 2, 4H-SiC(11-20) under nitrided SiO₂", "HSE06": 0.07, "HISS": 0.05, "LC-ωPBE": -0.01, "r²SCAN": 0.26, "r²SCAN+rVV10": 0.21, "RPBE": 0.32}, {"member": "a dangling bond on Si, backed by two C and one N, at H162, 0.6 Å into the 4H-SiC from interface 1, 4H-SiC(11-20) under nitrided SiO₂", "note": "In r²SCAN the program warned that the band's barrier is doubtful. In r²SCAN no point of the path is higher than its end, which stands for the top.", "HSE06": 0.59, "HISS": 0.51, "LC-ωPBE": 0.5, "r²SCAN": 0.7, "r²SCAN+rVV10": 0.67, "RPBE": 0.81}, {"member": "a dangling bond on Si, backed by two C and one N, at H164, 0.6 Å into the 4H-SiC from interface 2, 4H-SiC(11-20) under nitrided SiO₂", "note": "In HSE06 and r²SCAN the end reacted as it relaxed, so it was relaxed again with H252–H253 held apart, at about a learned potential's distance. It is no minimum, and energies that count from it depend on that distance. In HSE06 and r²SCAN the program warned that the band's barrier is doubtful. In HSE06 and r²SCAN no point of the path is higher than its end, which stands for the top.", "HSE06": 0.62, "HISS": 0.54, "LC-ωPBE": 0.53, "r²SCAN": 0.73, "r²SCAN+rVV10": 0.7, "RPBE": 0.87}], "agreement": {"margin": 0.05, "all methods": {"on_each_member's_sign": {"agree": 2, "disagree": 0, "too_close_to_tell": 1}, "on_each_pair's_order": {"agree": 2, "disagree": 0, "too_close_to_tell": 1}}, "HISS against HSE06": {"on_each_member's_sign": {"agree": 2, "disagree": 0, "too_close_to_tell": 1}, "on_each_pair's_order": {"agree": 2, "disagree": 0, "too_close_to_tell": 1}, "mean_difference": -0.06, "mean_absolute_difference_as_percent_of_the_mean_size": 14.1, "mean_absolute_difference_in_changes_between_members_as_percent_of_their_mean_size": 10.9}, "LC-ωPBE against HSE06": {"on_each_member's_sign": {"agree": 2, "disagree": 0, "too_close_to_tell": 1}, "on_each_pair's_order": {"agree": 2, "disagree": 0, "too_close_to_tell": 1}, "mean_difference": -0.0867, "mean_absolute_difference_as_percent_of_the_mean_size": 20.3, "mean_absolute_difference_in_changes_between_members_as_percent_of_their_mean_size": 1.8}, "r²SCAN against HSE06": {"on_each_member's_sign": {"agree": 3, "disagree": 0}, "on_each_pair's_order": {"agree": 2, "disagree": 0, "too_close_to_tell": 1}, "mean_difference": 0.137, "mean_absolute_difference_as_percent_of_the_mean_size": 32.0, "mean_absolute_difference_in_changes_between_members_as_percent_of_their_mean_size": 14.5}, "r²SCAN+rVV10 against HSE06": {"on_each_member's_sign": {"agree": 3, "disagree": 0}, "on_each_pair's_order": {"agree": 2, "disagree": 0, "too_close_to_tell": 1}, "mean_difference": 0.1, "mean_absolute_difference_as_percent_of_the_mean_size": 23.4, "mean_absolute_difference_in_changes_between_members_as_percent_of_their_mean_size": 10.9}, "RPBE against HSE06": {"on_each_member's_sign": {"agree": 3, "disagree": 0}, "on_each_pair's_order": {"agree": 2, "disagree": 0, "too_close_to_tell": 1}, "mean_difference": 0.24, "mean_absolute_difference_as_percent_of_the_mean_size": 56.3, "mean_absolute_difference_in_changes_between_members_as_percent_of_their_mean_size": 5.5}}}]}